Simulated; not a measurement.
{"formula": "V5Si3", "space_group": "I4/mcm", "property": "relaxed structure and ground state", "method": {"name": "LAK", "program": "VASP 6.6.1", "in_general": "The crystal is relaxed with density functional theory in VASP, a plane-wave PAW code, using LAK, a meta-GGA functional, with spin. DFT starts from a learned potential's guess (PET-MAD or PET-OMat) where that lies near the starting structure, and from the starting structure too where the guess goes far. A few collinear magnetic orders are tried wherever a moment survives, and the relaxation keeps the starting symmetry unless such an order lowers it. All this is at 0 K, for perfectly ordered crystals, without zero-point energy, spin–orbit coupling, a Hubbard U or long-range dispersion forces. VASP gives the energies, forces and stresses, and our own optimiser moves the atoms and the cell, with the stress corrected for the finite cutoff."}, "values": {"volume_Å3_per_atom": 13.28, "density_g_per_cm3": 5.3, "formation_energy_eV_per_atom": -0.561, "band_gap_eV": 0.0, "magnetic_order": "antiferromagnetic", "net_spin_moment_μB_per_formula_unit": 0.0, "largest_atomic_spin_moment_μB": 0.83}, "structure": {"cell": {"a": 9.459, "c": 4.75}, "sites": [["V", "4b", 0, 0.5, 0.25], ["V", "16k", 0.0755, 0.2237, 0], ["Si", "4a", 0, 0, 0.25], ["Si", "8h", 0.165, 0.665, 0]], "relaxed_in": "LAK", "starting_structure": "a measured one from the Crystallography Open Database", "before_relaxation": {"space_group": "I4/mcm", "cell": {"a": 9.429, "c": 4.756}, "sites": [["V", "4b", 0, 0.5, 0.25], ["V", "16k", 0.074, 0.223, 0], ["Si", "4a", 0, 0, 0.25], ["Si", "8h", 0.17, 0.67, 0]]}}, "measured": ["Measured at an unlisted temperature: a = 9.429 Å and c = 4.756 Å (Acta Chemica Scandinavica 9, 1107, 1955; COD 1539602). The relaxed volume is 0.5% larger. In the measured cell, the relaxed fractional coordinates put every atom within 0.07 Å of its measured place."], "notes_on_the_results": {"notes": ["Relaxed V₅Si₃: space group I4/mcm, 16 atoms in the primitive cell, 13.28 Å³ per atom, 5.30 g/cm³", "Neighbours: V1 has 10 V (2 at 2.38 and 8 at 2.96 Å) and 4 Si at 2.51 Å. V2 has 6 Si at 2.51 to 2.73 Å and 9 V at 2.69 to 3.16 Å. Si1 has 2 Si at 2.38 Å and 8 V at 2.53 Å. Si2 has 10 V (4 at 2.51, 2 at 2.52 and 4 at 2.73 Å).", "Formation energy: −0.561 eV per atom, from bcc V (space group Im-3m, antiferromagnetic in LAK, unlike the real metal) and Si (space group Fd-3m).", "Magnetism: antiferromagnetic, with no net moment. Spins are opposed in all of the V2–V2 pairs at 2.69 Å and in all at 2.77 Å. The moments within atomic spheres, whose radii are about 0.4 of each atom's shortest bond and so grow with it, are V2 ±0.83 μB. DFT often gives a metal weak moments that the real one lacks, so these may not be real.", "This is the lowest state found from 72 collinear starts. On the structure relaxed from parallel spins, rougher runs with fewer k-points give the states these energies in meV per magnetic atom, by the share of pairs that are opposed: this order (all of V2–V2 at 2.68 Å, all at 2.75 Å and half at 4.74 Å), −7.6; all of V1–V1 at 2.37 Å, all of V2–V2 at 2.68 Å, all at 2.75 Å and half at 4.74 Å, −7.4; all of V1–V1 at 2.37 Å, all of V2–V2 at 2.68 Å, all at 2.75 Å and half at 4.74 Å (0.2 to 0.6 μB on V), −4.7; no moments, 0. With each relaxed and with the full k-points, this state lies 10.7 meV per magnetic atom below the state without moments. The list leaves out further states, from −4.5 up. The atoms that count as magnetic here are 4/5 of the V.", "Band gap (LAK): none, as the valence and conduction bands overlap, by at least 0.19 eV. The density of states at the Fermi level, averaged over about 0.1 eV, is 0.28 per eV per atom."]}, "run_times": {"this_calculation": ["VASP, LAK single point, 6 runs (16 atoms, light settings): from 5.1 min (24 k-points, spin-polarised) to 13 min (160 k-points, spin-polarised) on 4 vCPUs (AMD EPYC), summing to 49 min.", "VASP, LAK single point, 70 runs: from 4.8 min to 4.9 h (both of those: 16 atoms, 160 k-points, spin-polarised, light settings) on 16 vCPUs, summing to 55 h.", "The learned potential PET-OMat, finite-difference Hessian to precondition DFT's relaxation, 4 runs (16 atoms): 7 to 9 s each on 4 vCPUs, summing to 33 s.", "VASP, LAK relaxation, 3 runs (16 atoms, 160 k-points, 4 steps): from 11 min to 57 min (spin-polarised) on 16 vCPUs (AMD EPYC), summing to 80 min.", "VASP, LAK relaxation (16 atoms, 320 k-points, spin-polarised, 3 steps): 48 min on 32 vCPUs (AMD EPYC).", "VASP, LAK single point with band energies (16 atoms, 320 k-points, bands at 446 k-points, spin-polarised): 69 min on 16 vCPUs (Intel Xeon).", "Together these used 945 vCPU-hours."]}}